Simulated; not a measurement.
{"formula": "Mg3Co2O7", "space_group": "Cmc2_1", "property": "electronic permittivity and Born charges", "method": {"name": "HSE06 perturbation theory, with the ions held, on the structure from r²SCAN+U (U = 2.3 eV on Co), in its magnetic order and averaged over that order's domains", "program": "dft", "known_error": "In our tests of HSE06 on 15 magnetic insulators, beside four in which it gave no value or didn't finish, the electronic permittivity was typically 6% from the measured one, and no crystal's mean error was much over 10%, except in two compounds of Eu, whose values were 20 and 51% too high."}, "notes": ["The indices and the reflectance, at normal incidence, hold well below the gap and above the vibrations, and the polarisability is by Clausius and Mossotti's relation. A single permittivity is a mean over directions, and the single index and the reflectance follow from the mean electronic permittivity. The principal indices are listed lowest first, and the birefringence is their spread.", "Tensors have x along a and y in the plane of a and b, and a Born tensor is that of the atom at its site's listed position, with a row for each direction of the field. An element's sites are numbered in the structure's order.", "The structure's stability wasn't tested in HSE06.", "The remaining notes are on the crystal's structure and ground state.", "In our tests on oxides, the gap in r²SCAN with a U missed measured ones by 0.5 eV on average, and was about as often too wide as too narrow.", "r²SCAN+U can choose the wrong magnetic order, or give one to a crystal that really has none."], "caution": "Some of these results are doubtful; see the notes after them.", "values": {"electronic_permittivity": 7.48, "refractive_index": 2.74, "principal_refractive_indices": [2.552, 2.793, 2.851], "birefringence": 0.299, "reflectance_below_the_gap": 0.216, "electronic_polarisability_Å3_per_formula_unit": 17.9, "electronic_permittivity_tensor": [[6.51, 0, 0], [0, 7.8, 0], [0, 0, 8.13]], "born_charges_e": [{"site": "Mg1", "mean": 1.91, "tensor": [[1.67, 0, 0], [0, 2.01, -0.26], [0, -0.2, 2.06]]}, {"site": "Mg2", "mean": 2.25, "tensor": [[2.7, 0.64, -0.4], [0.02, 2.02, 0.09], [0.1, -0.12, 2.02]]}, {"site": "Co", "mean": 4.21, "tensor": [[3.33, -0.71, -0.87], [1.56, 4.51, 0.8], [-0.52, -1.74, 4.78]]}, {"site": "O1", "mean": -1.98, "tensor": [[-3.53, 0, 0], [0, -1.3, 0.02], [0, 0.31, -1.1]]}, {"site": "O2", "mean": -2.17, "tensor": [[-0.79, -0.11, 0.13], [-0.22, -2.7, -1.62], [0.01, -1.88, -3.02]]}, {"site": "O3", "mean": -2.18, "tensor": [[-1.16, -0.01, 0.16], [-0.01, -2.6, -1.45], [0.08, -1.48, -2.78]]}, {"site": "O4", "mean": -2.07, "tensor": [[-3.16, 0.14, 0.07], [0.4, -1.58, -0.07], [0.02, 0.26, -1.47]]}]}, "structure": {"cell": {"a": 17.242, "b": 4.915, "c": 5.189}, "sites": [["Mg", "4a", 0, 0.228, 0], ["Mg", "8b", 0.192, 0.2446, 0.1552], ["Co", "8b", 0.1022, 0.2508, 0.5742], ["O", "4a", 0, 0.3818, 0.6287], ["O", "8b", 0.076, 0.0601, 0.2602], ["O", "8b", 0.1331, 0.4447, 0.8756], ["O", "8b", 0.2031, 0.1366, 0.5321]], "relaxed_in": "r²SCAN+U (U = 2.3 eV on Co)", "starting_structure": "a calculated one from the Materials Project"}, "ground_state": {"method": "r²SCAN+U", "program": "dft", "energy_above_hull_meV_per_atom": 137, "magnetic_order": "ferromagnetic", "kind_of_order_is_decided_in_this_method": false}, "notes_on_the_results": {"notes": ["Where the gap without exact exchange is narrow or closed, as it is here, HSE06's electronic permittivity can be far off.", "The remaining notes are on the crystal's structure and ground state.", "The crystal's relaxation began in space group Cc with 24 atoms in the primitive cell, and ended within 0.03 Å of the higher symmetry of space group Cmc2_1.", "The magnetic order is undecided, since the lowest states are too close to rank with confidence."]}, "run_times": {"this_property": ["HSE06 single point (24 atoms, 36 k-points, spin-polarised): 26 min on 16 vCPUs (AMD EPYC).", "HSE06 DFPT permittivity and Born charges with their ground state (24 atoms, 36 k-points, further k-points of its own for the field's response, spin-polarised): 93 min on 32 vCPUs (Intel Xeon).", "Together these used 56 vCPU-hours."]}}